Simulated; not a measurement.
{"formula": "Sr2Cu3O4Cl2", "space_group": "I4/mmm", "property": "infrared spectrum", "method": {"name": "PBEsol+U (U = 7 eV on Cu), from the harmonic vibrations at Γ and the Born charges", "program": "dft", "known_error": "In our tests of r²SCAN on 200 measured infrared and Raman lines of 41 crystals, half of the frequencies were within 1.6% and nine in ten within 7%, soft ones worst, but no intensity was compared with a measurement; none of those tests was on a magnet or was in PBEsol+U."}, "notes": ["Only a few kinds of bond are examined in naming a mode's motion, so it may also stretch others.", "The magnetic order has less symmetry than the atoms, and the modes are averaged over its domains, so any splitting that it causes is left out.", "The lines are at their harmonic, transverse frequencies. Stability away from Γ wasn't calculated. Intensities are areas, averaged over directions and for a mole of the formula as it's written. A relative one has the largest as 100, and is null where symmetry forbids the line. Brackets give the direction of the field that is absorbed. Only the main shares of the kinetic energy are given.", "The remaining notes are on the crystal's structure and ground state.", "r²SCAN can choose the wrong magnetic order, or give one to a crystal that really has none."], "caution": "Some of these results are doubtful; see the notes after them.", "values": {"infrared_active_lines": 10, "strongest_line_cm-1": 472, "its_intensity_km_per_mol": 1878, "total_intensity_km_per_mol": 4819, "highest_polar_longitudinal_frequency_cm-1": 646, "lines": [{"frequency_cm-1": 84, "symmetry": "A2u (∥ c)", "relative_intensity": 3, "raman_active": false, "kinetic_energy": "Cu 86%"}, {"frequency_cm-1": 105, "symmetry": "Eg", "relative_intensity": null, "raman_active": true, "kinetic_energy": "Sr 85%"}, {"frequency_cm-1": 106, "symmetry": "Eu (⊥ c)", "relative_intensity": 0, "raman_active": false, "kinetic_energy": "Cl 52%, Cu 31%"}, {"frequency_cm-1": 121, "symmetry": "B1g", "relative_intensity": null, "raman_active": true, "kinetic_energy": "Cl 100%"}, {"frequency_cm-1": 125, "symmetry": "A2u (∥ c)", "relative_intensity": 0, "raman_active": false, "kinetic_energy": "Cu 59%, Cl 30%"}, {"frequency_cm-1": 134, "symmetry": "A2u (∥ c)", "relative_intensity": 12, "raman_active": false, "kinetic_energy": "Sr 53%, Cl 39%"}, {"frequency_cm-1": 137, "symmetry": "Eg", "relative_intensity": null, "raman_active": true, "kinetic_energy": "Cl 54%, O 36%"}, {"frequency_cm-1": 138, "symmetry": "B2u", "relative_intensity": null, "raman_active": false, "kinetic_energy": "Cu 100%"}, {"frequency_cm-1": 146, "symmetry": "Eu (⊥ c)", "relative_intensity": 25, "raman_active": false, "kinetic_energy": "Sr 54%, Cl 34%"}, {"frequency_cm-1": 175, "symmetry": "A1g", "relative_intensity": null, "raman_active": true, "kinetic_energy": "Sr 100%"}, {"frequency_cm-1": 176, "symmetry": "Eg", "relative_intensity": null, "raman_active": true, "kinetic_energy": "O 64%, Cl 31%"}, {"frequency_cm-1": 188, "symmetry": "B1u", "relative_intensity": null, "raman_active": false, "kinetic_energy": "O 100%"}, {"frequency_cm-1": 230, "symmetry": "Eu (⊥ c)", "relative_intensity": 0, "raman_active": false, "kinetic_energy": "Cu 87%"}, {"frequency_cm-1": 290, "symmetry": "B2g", "relative_intensity": null, "raman_active": true, "kinetic_energy": "O 100%", "motion": "stretches Cu–O"}, {"frequency_cm-1": 293, "symmetry": "A2u (∥ c)", "relative_intensity": 15, "raman_active": false, "kinetic_energy": "O 84%"}, {"frequency_cm-1": 314, "symmetry": "Eu (⊥ c)", "relative_intensity": 6, "raman_active": false, "kinetic_energy": "Cu 92%"}, {"frequency_cm-1": 454, "symmetry": "A2g", "relative_intensity": null, "raman_active": false, "kinetic_energy": "O 100%", "motion": "stretches Cu–O"}, {"frequency_cm-1": 472, "symmetry": "Eu (⊥ c)", "relative_intensity": 100, "raman_active": false, "kinetic_energy": "O 73%, Cu 27%", "motion": "stretches Cu–O"}, {"frequency_cm-1": 536, "symmetry": "A1g", "relative_intensity": null, "raman_active": true, "kinetic_energy": "O 100%", "motion": "stretches Cu–O"}, {"frequency_cm-1": 600, "symmetry": "Eu (⊥ c)", "relative_intensity": 94, "raman_active": false, "kinetic_energy": "O 85%, Cu 15%", "motion": "stretches Cu–O"}, {"frequency_cm-1": 617, "symmetry": "B1g", "relative_intensity": null, "raman_active": true, "kinetic_energy": "O 100%", "motion": "stretches Cu–O"}]}, "structure": {"cell": {"a": 5.442, "c": 12.76}, "sites": [["Sr", "4e", 0, 0, 0.3622], ["Cu", "2a", 0, 0, 0], ["Cu", "4c", 0, 0.5, 0], ["O", "8h", 0.2515, 0.2515, 0], ["Cl", "4d", 0, 0.5, 0.25]], "relaxed_in": "r²SCAN", "starting_structure": "a measured one from the Crystallography Open Database"}, "ground_state": {"method": "r²SCAN", "program": "dft", "energy_above_hull_meV_per_atom": 23, "magnetic_order": "ferrimagnetic", "kind_of_order_is_decided_in_this_method": false}, "notes_on_the_results": {"notes": ["In r²SCAN the gap is under 0.3 eV, so the crystal was relaxed again in PBEsol+U, with a U of 7 eV on Cu. These results are for that crystal, and the structure that is given is the one from which it began. The new cell is 2.4% smaller, and its gap on the k-mesh is 0.46 eV.", "By symmetry, the optical modes are 2A1g + 2B1g + B2g + 3Eg, seen in Raman spectra alone; 4A2u + 6Eu, seen in infrared spectra alone; and A2g + B1u + B2u, seen in neither.", "The second strongest line, at 600 cm⁻¹, is 94% as strong as the strongest, so a small error could make them change places.", "The Born charges, as means over directions and each element's atoms, are 2.55 for Sr, 1.91 for Cu, −2.07 for O and −1.29 for Cl. A line's dipole needn't follow from the mean Born charges, since their principal values run from 0.43 to 2.72 for Cu and from −2.93 to −1.14 for O.", "The remaining notes are on the crystal's structure and ground state.", "The magnetic order is undecided, since the lowest states are too close to rank with confidence.", "Without a U, the gap in r²SCAN of a compound with moments on an open d shell can be several times too narrow."]}, "run_times": {"this_property": ["PBEsol+U single point, 6 runs (11 atoms, spin-polarised): from 4 s (72 k-points) to 14 s (200 k-points) on 4 vCPUs, summing to 55 s.", "PBEsol+U search for the lowest filling of the orbitals, 2 runs (11 atoms, 16 k-points, spin-polarised, light settings): 5 to 8 s each on 4 vCPUs.", "PBEsol+U relaxation (11 atoms, 120 k-points, spin-polarised, 5 steps): 9 s on 16 vCPUs (Intel Xeon).", "PBEsol+U single point with band energies (11 atoms, 200 k-points, bands at 117 k-points, spin-polarised): 12 s on 16 vCPUs (Intel Xeon).", "PBEsol+U single point with band energies (11 atoms, 200 k-points, bands at 22 k-points, spin-polarised): 13 s on 4 vCPUs (AMD EPYC).", "PBEsol+U DFPT Γ-point phonons, permittivity and Born charges with their ground state (11 atoms, 75 k-points, further k-points of its own for the field's response, spin-polarised): 1.7 min on 16 vCPUs (Intel Xeon).", "Together these used 39 vCPU-minutes."]}}